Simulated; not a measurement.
{"formula": "In3Bi", "space_group": "P4/mmm", "property": "band gap", "method": {"name": "HSE06, without phonons or spin–orbit coupling", "program": "dft", "known_error": "In our tests HSE06 closed several narrow gaps, of up to 0.3 eV, and an optical one of 0.75 eV. A zero can also be false where the real crystal has a lower symmetry."}, "caution": "The crystal's structure or ground state is in some doubt; see the notes after the results.", "values": {"band_gap_eV": 0.0, "band_gap_with_spin_orbit_eV": null}, "structure": {"cell": {"a": 4.812, "c": 4.78}, "sites": [["In", "1a", 0, 0, 0], ["In", "2e", 0, 0.5, 0.5], ["Bi", "1c", 0.5, 0.5, 0]], "relaxed_in": "r²SCAN+rVV10", "starting_structure": "a calculated one from the Alexandria database"}, "ground_state": {"method": "r²SCAN+rVV10", "program": "dft", "energy_above_hull_meV_per_atom": 60, "band_gap_eV": 0.0, "band_gap_with_spin_orbit_eV": 0.0, "magnetic_order": "none"}, "notes_on_the_results": {"notes": ["HSE06 with spin–orbit coupling wasn't run, since so plain a metal would have no gap with it either.", "The remaining notes are on the crystal's structure and ground state.", "The crystal's structure is within 0.1 Å of space group Pm-3m.", "Another structure of this formula, one built by analogy with a form of Tl₃Bi, in space group P6_3/mmc, lies 9 meV per atom below the crystal."]}, "run_times": {"this_property": ["HSE06 single point with band energies (4 atoms, 128 k-points, bands at 4 k-points): 12 s on 16 vCPUs (AMD EPYC)."]}}